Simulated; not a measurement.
{"formula": "CaHfO3", "space_group": "Pnma", "property": "Seebeck coefficient against doping and temperature", "of": {"carriers": "electrons"}, "method": {"name": "Boltzmann equation at a constant relaxation time, on r²SCAN's bands with spin–orbit coupling", "program": "The DFT code and BoltzTraP2 26.3.1"}, "notes": ["BoltzTraP2 interpolated the bands from 106 k-points that symmetry leaves distinct, and misses further points near the edges by about 2 meV.", "Each mass is that of one parabolic band with as many electrons and the same conductivity or Seebeck coefficient.", "The values without an axis are for grains of all orientations side by side.", "While one sign of carrier conducts, the coefficient depends on how the relaxation time changes with energy, and not on its length. The second set of values has scattering in proportion to the density of states, which in doped crystals missed measurements by more, nearly always falling short, and sometimes had the wrong sign.", "Doping only moves the Fermi level in the static crystal's bands, which is crude at 10²¹ per cm³. Phonon drag and polarons are left out, and whether the crystal can be so doped or so heated isn't calculated.", "The remaining notes are on the crystal's structure and ground state.", "The gap in r²SCAN is typically 20 to 30% too narrow, by our tests."], "caution": "Some of these results are doubtful; see the notes after them.", "structure": {"cell": {"a": 5.734, "b": 7.969, "c": 5.555}, "sites": [["Ca", "4c", 0.0503, 0.25, 0.4869], ["Hf", "4a", 0, 0, 0], ["O", "4c", 0.4616, 0.25, 0.604], ["O", "8d", 0.2013, 0.555, 0.6987]], "relaxed_in": "r²SCAN", "starting_structure": "a calculated one from the Materials Project"}, "values": {"net_doping_per_cm3": [1e+18, 1e+19, 1e+20, 1e+21], "seebeck_coefficient_microvolt_per_K": {"300 K": [-496, -303, -146, -61], "600 K": [-631, -434, -251, -116], "900 K": [-710, -513, -321, -157]}, "seebeck_coefficient_with_scattering_by_density_of_states_microvolt_per_K": {"300 K": [-420, -227, -72, -22], "600 K": [-529, -332, -153, -49], "900 K": [-602, -405, -217, -80]}, "seebeck_coefficient_by_axis_microvolt_per_K": {"a": {"300 K": [-491, -298, -144, -64], "600 K": [-633, -436, -255, -123], "900 K": [-718, -520, -329, -166]}, "b": {"300 K": [-499, -305, -144, -56], "600 K": [-624, -428, -243, -106], "900 K": [-698, -500, -308, -144]}, "c": {"300 K": [-498, -306, -151, -64], "600 K": [-640, -443, -260, -121], "900 K": [-720, -522, -330, -163]}}, "conductivity_over_relaxation_time_1e18_per_ohm_m_s": {"300 K": [0.029, 0.29, 2.7, 24], "600 K": [0.027, 0.27, 2.6, 24], "900 K": [0.025, 0.25, 2.4, 23]}, "conductivity_over_relaxation_time_by_axis_1e18_per_ohm_m_s": {"a": {"300 K": [0.028, 0.28, 2.5, 23], "600 K": [0.025, 0.25, 2.5, 23], "900 K": [0.024, 0.24, 2.4, 23]}, "b": {"300 K": [0.037, 0.37, 3.5, 29], "600 K": [0.033, 0.33, 3.2, 27], "900 K": [0.03, 0.3, 2.9, 25]}, "c": {"300 K": [0.022, 0.22, 2.1, 21], "600 K": [0.021, 0.21, 2.1, 20], "900 K": [0.02, 0.2, 2.0, 20]}}, "fermi_level_above_the_conduction_band_bottom_eV": {"300 K": [-0.08, -0.02, 0.07, 0.24], "600 K": [-0.23, -0.11, 0.02, 0.22], "900 K": [-0.41, -0.23, -0.04, 0.19]}, "conductivity_mass_in_electron_masses": {"300 K": [0.96, 0.97, 1.0, 1.2], "600 K": [1.1, 1.1, 1.1, 1.2], "900 K": [1.1, 1.1, 1.2, 1.2]}, "seebeck_mass_in_electron_masses": {"300 K": [1.0, 1.0, 1.3, 2.1], "600 K": [1.5, 1.5, 1.6, 2.2], "900 K": [1.8, 1.8, 1.9, 2.2]}, "highest_power_factor_over_relaxation_time_1e10_W_per_m_K2_s": {"300 K": 9.0, "600 K": 32, "900 K": 56}, "doping_at_that_power_factor_per_cm3": {"300 K": 1e+21, "600 K": 1e+21, "900 K": 1e+21}, "seebeck_coefficient_at_that_power_factor_microvolt_per_K": {"300 K": -61, "600 K": -116, "900 K": -157}, "with_a_coefficient_of_at_least_100_microvolt_per_K": {"highest_power_factor_over_relaxation_time_1e10_W_per_m_K2_s": {"300 K": 7.7}, "doping_at_that_power_factor_per_cm3": {"300 K": 3e+20}, "seebeck_coefficient_at_that_power_factor_microvolt_per_K": {"300 K": -100}}, "gap_of_these_bands_eV": 4.98}, "ground_state": {"method": "r²SCAN", "program": "dft", "energy_above_hull_meV_per_atom": 0, "magnetic_order": "none"}, "notes_on_the_results": {"notes": ["The bands have a gap of 4.98 eV, against a gap of 5.04 eV without spin–orbit coupling.", "Within 0.3 eV of their bottom, the conduction bands have minima at Γ (one valley) and at Γ (one valley, 0.10 eV higher).", "The highest power factor is sought among the dopings of 10¹⁷ to 10²¹ per cm³ that give the coefficient the carriers' own sign, and leave the Fermi level within 0.5 eV of the gap. At 300, 600 and 900 K it is still rising at one of those limits. At 300 K its coefficient is under 100 μV/K in size, so the carriers' own conduction of heat would leave a poor thermoelectric."], "on_the_method": {"known_error": "In our only tests with gaps over 1 eV in r²SCAN, on three oxides and TiCoSb, whose gaps reach 2.2 eV, it fell short of all 14 measured coefficients, typically by a third."}}, "run_times": {"this_property": ["r²SCAN+SOC single point with band energies, 3 runs (20 atoms, 36 k-points): from 20 s (bands at 14 k-points) to 60 s (bands at 80 k-points) on 16 vCPUs (AMD EPYC), summing to 1.8 min.", "BoltzTraP2, band interpolation and Boltzmann transport (20 atoms, 22 bands, 106 irreducible k-points): 7 s on 4 vCPUs (Intel Xeon).", "BoltzTraP2, band interpolation and search for valleys (20 atoms, 22 bands, 106 irreducible k-points): 2 s on 4 vCPUs (Intel Xeon).", "Together these used 29 vCPU-minutes."]}}